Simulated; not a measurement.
{"reaction": "Co(CO)2(NO)(NMe3) → Co(CO)(NO)(NMe3) + CO", "what": "Loss of CO from dicarbonyl(nitrosyl)(trimethylamine)cobalt as a neutral molecule, in the gas", "ligands": {"CO": "carbonyl", "NO": "nitrosyl", "NMe3": "trimethylamine"}, "about": "Each species is calculated as one uncharged molecule in vacuum, in its lowest form found, whatever its form in a real solid, liquid or vapour. Molecules are chosen to fill series, and some have never been made.", "series": ["Loss of CO from Co(CO)2(NO)Z (Z neutral) as a neutral molecule, in the gas"], "method": {"program": "The DFT code, in Gaussian basis sets, with all electrons and scalar relativity (X2C).", "structures": "Shapes, conformers and spins were searched with the learned potential OrbMol-v2. The lowest few of each spin were then relaxed in PBE0-D3(BJ), which also gave the harmonic vibrations. That used x2c-TZVPPall on C and H, and the energies' basis on other atoms.", "energies": "Single points on those structures, each with a search for lower electronic states, in x2c-TZVPPall (quadruple zeta from K on) with added diffuse functions, and with no counterpoise correction. Open shells are unrestricted, and so is a singlet where that lowers it. Each species has the spin that is lowest in ωB97M-V, which is the main method. ωB97M(2) is a double hybrid. Its second-order term can fail badly for a partly filled d shell, above all in the first row.", "thermal_terms": "An ideal gas at 1 bar, of rigid rotors with PBE0-D3(BJ)'s unscaled harmonic vibrations. The entropy of modes under about 100 cm⁻¹ is damped by Grimme's formula. Only one conformer counts, so entropies and free energies of floppy molecules are rough. All the methods share these terms, and the spin–orbit shift.", "charges_and_bond_orders": "Intrinsic charges and spin populations come from the DFT code's own form of intrinsic atomic orbitals, and bond orders are Wiberg–Mayer indices in similar orbitals.", "spin_orbit_coupling": "Only degenerate radicals' first-order lowering is counted, from their PBE0 orbitals, or for a free atom from the DFT code's built-in PBE atom."}, "check_against_measurements": "On 25 measured binding enthalpies of neutral ligands (mostly CO on transition metals, and amines and ethers on group 13), ωB97M-V is off by a mean of 13 kJ/mol (12%), and misses the marks that were set beforehand. Its changes between like molecules are 52% off, and 23 of the 27 clear ones have the right sign. The other methods' mean errors are PBE0-D3(BJ) 14% (a miss), r²SCAN-D4 17% (a miss), ωB97M(2) 27% (a miss), CCSD(T) 9.9% on 18. CCSD(T)'s leaves out 2 cases with a free Cu atom or opposed spins, withheld by a rule made after this check showed that such values can be far off.", "check_of_the_search": "Of 139 random reactions that were searched again, with 2.5 times the effort and other random starts, 0 of 263 species and 2 of 32 saddles came out over 4 kJ/mol lower. The largest fall in a barrier was 41 kJ/mol (13%). The reaction enthalpies moved by a mean of 0.1 kJ/mol (0.04%). That leaves out 1 whose repeat hadn't ended.", "doubts": ["Some of these results are doubtful; see the notes after them."], "products_less_reactants": {"enthalpy_at_298_K_kJ_per_mol": {"ωB97M-V": 104.3, "PBE0-D3(BJ)": 129.1, "r²SCAN-D4": 171.9, "ωB97M(2)": 187.7}, "agreement": "The 4 values agree on its sign. They span 83 kJ/mol, or 80% of ωB97M-V's.", "no_value": {"CCSD(T)": "A species has opposed spins, which this run wasn't set up to hold."}, "its_parts_kJ_per_mol": {"ωB97M-V electronic energy": 111.2, "spin–orbit shift": 0.0, "PBE0-D3(BJ) zero-point energy": -10.5, "heating to 298 K": 3.6}, "PBE0-D3(BJ)_entropy_at_298_K_J_per_mol_K": 167, "ωB97M-V_Gibbs_energy_at_1_bar_kJ_per_mol": {"298 K": 54, "500 K": 20, "700 K": -14}, "D3(BJ)_dispersion's_part_of_PBE0's_value_kJ_per_mol": 11.1}, "the_broken_bond_in_PBE0-D3(BJ)": {"ligand": "CO", "distances_Å": {"Co–C": 1.794}, "bond_order": 0.77, "relaxed_force_constant_N_per_m": 240, "ligand's_intrinsic_charge_e": -0.23, "ligand's_Bader_charge_e": -0.22, "electronic_energy_to_part_the_unrelaxed_fragments_kJ_per_mol": 174, "their_relaxation_afterwards_kJ_per_mol": {"the rest": -36, "the ligand": -2}}, "ceilings_on_the_rate": {"method": "A rough ceiling, as no path was searched: the equilibrium constant, times the rate at which the two products would rejoin if every collision of hard spheres 5 Å across did so, and at most kT/h. A barrier to rejoining, a change of spin or the need to line up makes the real rate lower, perhaps by powers of ten. It's the forward rate alone, in the high-pressure limit, so a small molecule at a reactor's pressure can be far slower, and a surface far faster. The rates aren't checked against measurements, and an error of 10 kJ/mol changes one 8-fold at 300 °C. The methods share their entropies, whose error can be tenfold too, and isn't in the spread.", "200 °C": {"log10_of_the_rate_per_s": {"ωB97M-V": 7.2, "PBE0-D3(BJ)": 4.5, "r²SCAN-D4": -0.3, "ωB97M(2)": -2.0}, "spread_across_methods_in_powers_of_ten": 9.2, "in_ωB97M-V": {"set_by": "the products' parting", "ΔH_kJ_per_mol": 103, "log10_of_the_prefactor_of_exp(−ΔH/RT)_per_s": 18.6}}, "300 °C": {"log10_of_the_rate_per_s": {"ωB97M-V": 9.2, "PBE0-D3(BJ)": 6.9, "r²SCAN-D4": 3.0, "ωB97M(2)": 1.6}, "spread_across_methods_in_powers_of_ten": 7.6, "in_ωB97M-V": {"set_by": "the products' parting", "ΔH_kJ_per_mol": 102, "log10_of_the_prefactor_of_exp(−ΔH/RT)_per_s": 18.5}}, "400 °C": {"log10_of_the_rate_per_s": {"ωB97M-V": 10.6, "PBE0-D3(BJ)": 8.7, "r²SCAN-D4": 5.3, "ωB97M(2)": 4.1}, "spread_across_methods_in_powers_of_ten": 6.5, "in_ωB97M-V": {"set_by": "the products' parting", "ΔH_kJ_per_mol": 101, "log10_of_the_prefactor_of_exp(−ΔH/RT)_per_s": 18.5}}}, "species": [{"species": "Co(CO)2(NO)(NMe3)", "name": "dicarbonyl(nitrosyl)(trimethylamine)cobalt", "formula": "C5H9CoN2O3", "spin": "singlet", "⟨S²⟩_in_ωB97M-V": 0.992, "starts_relaxed": {"by the learned potential": 24, "by DFT, until clearly higher": 2}, "in_PBE0-D3(BJ)": {"bonds_to_the_centre": [{"ligand": "CO", "count": 2, "distances_Å": {"Co–C": 1.794}, "bond_order": 0.77, "relaxed_force_constant_N_per_m": 240, "ligand's_intrinsic_charge_e": -0.23}, {"ligand": "NO", "count": 1, "distances_Å": {"Co–N": 1.686}, "bond_order": 0.91, "relaxed_force_constant_N_per_m": 291, "ligand's_intrinsic_charge_e": -0.42}, {"ligand": "NMe3", "count": 1, "distances_Å": {"Co–N": 2.117}, "bond_order": 0.19, "relaxed_force_constant_N_per_m": 96, "ligand's_intrinsic_charge_e": 0.13}], "angles_degrees": {"C–Co–C": [102], "C–Co–N": [102, 119], "N–Co–N": [110]}, "centre's_charge_e": {"intrinsic": 0.74, "Bader": 0.79}, "centre's_intrinsic_spin_population": 1.3, "dipole_moment_D": 4.97, "highest_filled_level_eV": -5.85, "orbital_gap_eV": 4.46, "zero_point_energy_kJ_per_mol": 386.2, "entropy_at_298_K_J_per_mol_K": 482, "strongest_harmonic_infrared_bands_[cm⁻¹,km/mol]": [[1503, 78], [1846, 976], [2079, 1122], [2133, 561], [3008, 184]], "atoms_Å": "Co 0.000 0.000 0.000; C -1.742 0.355 -0.236; O -2.830 0.637 -0.431; C 0.490 1.288 1.148; O 0.801 2.154 1.822; N 0.967 -0.318 -1.344; O 1.629 -0.496 -2.291; C 1.294 -2.025 1.674; N -0.073 -1.698 1.261; C -0.622 -2.819 0.495; C -0.895 -1.480 2.451; H 1.307 -2.933 2.291; H 1.710 -1.199 2.250; H 1.914 -2.182 0.793; H -1.641 -2.588 0.188; H -0.630 -3.736 1.098; H -0.019 -2.981 -0.397; H -0.913 -2.379 3.082; H -1.914 -1.238 2.154; H -0.494 -0.650 3.029"}}, {"species": "Co(CO)(NO)(NMe3)", "name": "carbonyl(nitrosyl)(trimethylamine)cobalt", "formula": "C4H9CoN2O2", "spin": "singlet", "⟨S²⟩_in_ωB97M-V": 1.262, "starts_relaxed": {"by the learned potential": 24, "by DFT, until clearly higher": 2}, "in_PBE0-D3(BJ)": {"bonds_to_the_centre": [{"ligand": "CO", "count": 1, "distances_Å": {"Co–C": 1.757}, "bond_order": 0.97, "relaxed_force_constant_N_per_m": 295, "ligand's_intrinsic_charge_e": -0.28}, {"ligand": "NO", "count": 1, "distances_Å": {"Co–N": 1.688}, "bond_order": 0.94, "relaxed_force_constant_N_per_m": 282, "ligand's_intrinsic_charge_e": -0.47}, {"ligand": "NMe3", "count": 1, "distances_Å": {"Co–N": 2.076}, "bond_order": 0.2, "relaxed_force_constant_N_per_m": 108, "ligand's_intrinsic_charge_e": 0.12}], "angles_degrees": {"C–Co–N": [110, 123], "N–Co–N": [127]}, "centre's_charge_e": {"intrinsic": 0.63, "Bader": 0.74}, "centre's_intrinsic_spin_population": 1.54, "dipole_moment_D": 6.59, "highest_filled_level_eV": -5.38, "orbital_gap_eV": 3.95, "zero_point_energy_kJ_per_mol": 362.3, "entropy_at_298_K_J_per_mol_K": 451, "strongest_harmonic_infrared_bands_[cm⁻¹,km/mol]": [[861, 41], [1503, 80], [1822, 770], [2080, 931], [3008, 167]], "atoms_Å": "Co 0.000 0.000 0.000; C -0.387 -1.203 -1.220; O -0.726 -2.036 -1.932; N -0.700 -0.004 1.537; O -1.284 -0.131 2.551; C 2.525 0.853 -1.107; N 1.229 1.466 -0.807; C 0.643 2.002 -2.037; C 1.414 2.554 0.159; H 3.221 1.597 -1.515; H 2.954 0.434 -0.197; H 2.392 0.053 -1.833; H 1.286 2.783 -2.463; H 0.523 1.200 -2.764; H -0.336 2.428 -1.822; H 1.845 2.159 1.077; H 0.449 3.001 0.394; H 2.079 3.328 -0.249"}}, {"species": "CO", "name": "carbon monoxide", "formula": "CO", "smiles": "[C-]#[O+]", "spin": "singlet"}], "notes_on_the_results": {"doubts": ["Without the double hybrid the functionals' values of the reaction energy still span 68 kJ/mol, and no CCSD(T) decides between them.", "In ωB97M-V, Co(CO)2(NO)(NMe3) is a mixture of spins (⟨S²⟩ is 0.99, against 0.00 for a pure singlet), and its energy isn't corrected for that.", "The DFT code warned of Co(CO)2(NO)(NMe3) in r²SCAN-D4 (changed spin), so that method's value is less sure.", "In ωB97M-V, Co(CO)(NO)(NMe3) is a mixture of spins (⟨S²⟩ is 1.26, against 0.00 for a pure singlet), and its energy isn't corrected for that."]}, "run_times": ["search over shapes, conformers and spins, with the learned potential OrbMol-v2, 3 runs (2 to 20 atoms): 11 to 141 s each on 4 vCPUs (AMD EPYC, Intel Xeon).", "PBE0-D3(BJ) relaxations and vibrations, in the DFT code, 2 runs (18 to 20 atoms): 1,294 to 2,121 s each on 8 vCPUs (AMD EPYC, Intel Xeon).", "single points in four functionals, with PBE0's charges and bond orders, in the DFT code, 2 runs (18 to 20 atoms): 680 to 795 s each on 8 vCPUs (AMD EPYC).", "PBE0-D3(BJ) relaxations and vibrations, in the DFT code (2 atoms): 6 s on 4 vCPUs (AMD EPYC).", "single points in four functionals, with PBE0's charges and bond orders, in the DFT code (2 atoms): 9 s on 4 vCPUs (AMD EPYC).", "CCSD(T) in a triple-zeta basis, and MP2 in a quadruple-zeta one, in the DFT code, 2 runs (20 atoms): 82 to 92 s each on one H100.", "CCSD(T) in a triple-zeta basis, and MP2 in a quadruple-zeta one, in the DFT code (18 atoms): 1,801 s on 16 vCPUs (AMD EPYC).", "CCSD(T) in a triple-zeta basis, and MP2 in a quadruple-zeta one, in the DFT code (2 atoms): 3 s on 4 vCPUs (AMD EPYC).", "PBE0-D3(BJ) single points of the two unrelaxed fragments, in the DFT code (18 atoms): 96 s on 8 vCPUs (AMD EPYC)."]}